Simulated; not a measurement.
{"formula": "GdYV2O8", "space_group": "I-4m2", "property": "magnetic ground state among collinear orders", "method": {"name": "r²SCAN", "program": "our DFT code", "known_error": "On compounds whose moments are Gd's in our tests, it told rightly whether a magnet has a net moment or is an antiferromagnet in 74 of 88, and gave a net moment to 14 of the 68 antiferromagnets. Its competing phases and elements may have used any of our builds. Put on one zero, their energies agreed within 0.13 meV per atom in nine of ten, but about one magnetic run in fifty ended in another state."}, "notes": ["The moments are spins alone, and a site's is that within a sphere whose radius is about 0.4 of its atom's shortest bond.", "In a wide-gap oxide of Ti, V, Nb, Ta, Mo or W, the gap in r²SCAN is typically 0 to 15% below the measured edge of absorption, by our tests."], "caution": "Some of these results are doubtful; see the notes after them.", "structure": {"cell": {"a": 7.173, "c": 6.311}, "sites": [["Gd", "2a", 0, 0, 0], ["Y", "2c", 0, 0.5, 0.25], ["V", "2b", 0, 0, 0.5], ["V", "2d", 0, 0.5, 0.75], ["O", "8i", 0.1843, 0, 0.6713], ["O", "8i", 0.318, 0, 0.0759]], "relaxed_in": "r²SCAN", "starting_structure": "a calculated one from the Materials Project"}, "values": {"magnetic_order": "ferromagnetic", "kind_of_order_is_decided_in_this_method": false, "net_moment_μB_per_formula_unit": 7.0, "magnetisation_T": 0.5, "site_moments_μB": {"Gd": 6.87}, "list_of_orders": [{"order": "parallel spins", "energy_meV_per_magnetic_atom": 0}, {"order": "spins opposed in half of the Gd–Gd pairs at 5.97 Å, all at 6.31 Å and half at 7.17 Å", "energy_meV_per_magnetic_atom": 0.0}, {"order": "spins opposed in half of the Gd–Gd pairs at 5.97 Å, all at 6.31 Å and all at 7.17 Å", "energy_meV_per_magnetic_atom": 0.0}, {"order": "spins opposed in half of the Gd–Gd pairs at 5.97 Å, none at 6.31 Å and all at 7.17 Å", "energy_meV_per_magnetic_atom": 0.0}, {"order": "spins opposed in all of the Gd–Gd pairs at 5.97 Å, none at 6.31 Å and none at 7.17 Å", "energy_meV_per_magnetic_atom": 0.1}]}, "ground_state": {"method": "r²SCAN", "program": "our DFT code", "energy_above_hull_meV_per_atom": 1}, "repeats": [{"of": "relaxation and ground state", "report": ["VASP relaxed GdYV₂O₈ again in r²SCAN, from our DFT code's structure but with its own starting spins, with VASP's own PAW files and energies of the elements. Our DFT code's values are in brackets.", "It has space group I-4m2, with a = 7.172 Å (7.173 Å), c = 6.313 Å (6.311 Å), and no atom shifted by more than 0.001 Å within the cell.", "Formation energy: −3.282 eV per atom (−3.271).", "Volume: 13.53 Å³ per atom (13.53).", "Gap: 3.32 eV (3.33).", "Net moment: 7.00 μB per formula unit (7.00).", "Largest site moment: 6.88 μB (6.87).", "Magnetism: undecided, since the lowest states are too close to rank with confidence. One has opposed spins and no net moment, and the results here are for another, which is ferromagnetic, with a net moment of 7.00 μB per formula unit (μ₀M = 0.502 T). The moments within atomic spheres, whose radii are about 0.4 of each atom's shortest bond and so grow with it, are Gd 6.88 μB.", "No state is clearly lower than this one, of those found from six collinear starts. On the structure relaxed from parallel spins, rougher runs with fewer k-points give the states these energies in meV per Gd, by the share of Gd–Gd pairs that are opposed: half at 5.97 Å, all at 6.31 Å and all at 7.17 Å, −5.0; parallel, 0; half at 5.97 Å, all at 6.31 Å and half at 7.17 Å, +1.4; all at 5.97 Å, none at 6.31 Å and none at 7.17 Å, +1.8. With the full k-points, and relaxed only where that promised a gain, the best other state lies 0.5 meV per Gd lower. That is within these runs' error, and here parallel spins are shown. The list leaves out further states, from +2.4 up."], "run_times": {"this_calculation": ["VASP, r²SCAN single point, 7 runs (spin-polarised): from 2.9 min (12 atoms, 3×3×3 k-mesh, light settings) to 30 min (24 atoms, 24 k-points, light settings) on 4 vCPUs, summing to 79 min.", "VASP, r²SCAN single point, 7 runs (spin-polarised): from 7.3 min (12 atoms, 256 k-points) to 89 min (48 atoms, 45 k-points) on 16 vCPUs, summing to 4.5 h.", "The learned potential PET-OMat, finite-difference Hessian to precondition DFT's relaxation (12 atoms): 12 s on 4 vCPUs (AMD EPYC).", "VASP, r²SCAN relaxation (12 atoms, 3×3×3 k-mesh, spin-polarised, 2 steps): 3.7 min on 16 vCPUs (AMD EPYC).", "VASP, r²SCAN single point with band energies (12 atoms, 256 k-points, bands at 64 k-points, spin-polarised): 9.2 min on 16 vCPUs (AMD EPYC).", "Together these used 80 vCPU-hours."]}}], "notes_on_the_results": {"notes": ["By their coarse meshes of k-points, the list's energies can be several meV off.", "The lowest orders that were compared lie within 1 meV per magnetic atom of each other, so in this method the crystal would order only below about 10 K, if at all, unless other pairs of spins couple more strongly.", "The magnetic order is undecided, since the lowest states are too close to rank with confidence. One of them has opposed spins and no net moment, and the values are for another.", "This is the lowest state found from five collinear starts. The list's distances and energies, per Gd, are from rougher runs with fewer k-points, on the structure relaxed from parallel spins. With the full k-points, and relaxed only where that promised a gain, the best other state lies within 0.1 meV per Gd of it."]}}